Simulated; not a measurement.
{"formula": "Li4Sn3V5O16", "space_group": "P1", "property": "Mössbauer parameters", "of": {"nucleus": "119Sn"}, "method": {"name": "r²SCAN", "program": "dft", "known_error": "In our tests its isomer shifts missed 27 measured ones by 0.12 mm/s on average, and its splittings were typically a quarter off, and too large for tin(II)."}, "notes": ["The parameters are for atoms at rest. Velocities are for the γ ray of 23.87 keV. They are calculated without the U, on the structure and in the magnetic order that r²SCAN+U gave. The splitting has the sign of eQVzz, for the excited level's tabulated quadrupole moment Q of −132 mb (Stone, IAEA, INDC(NDS)-0833, 2021). A site's number counts its element's sites in the structure's order.", "The hyperfine field rests on the calculated magnetic order, leaves out its orbital and dipolar parts, and isn't given as a value. At Sb in Pd₂MnSb it was 15% too large (Phys. Rev. C 13, OSTI 7362589).", "The isomer shift is against CaSnO₃ or SnO₂, from the density at the nucleus by a straight line that is fitted to the measured shifts of 27 sites. How well it ranks similar crystals hasn't been tested.", "Spin–orbit coupling is left out, which can move the gradients at and beside Sn. In our tests it moved some heavy elements' by next to nothing, and Bi's in Bi₂Se₃ by over half.", "The gradients are those of the magnetic state, whose order, uneven filling of the orbitals or slight distortion can give a site a gradient or an asymmetry that the structure's symmetry forbids.", "The remaining notes are on the crystal's structure and ground state.", "In our tests on oxides, the gap in r²SCAN with a U missed measured ones by 0.5 eV on average, and was about as often too wide as too narrow.", "r²SCAN+U can choose the wrong magnetic order, or give one to a crystal that really has none."], "caution": "The crystal's structure or ground state is in some doubt; see the notes after the results.", "values": {"sites": {"Sn1": {"isomer_shift_mm_per_s": 0.33, "quadrupole_splitting_mm_per_s": 0.69, "Vzz_1e21_V_per_m2": -8.18, "asymmetry": 0.3, "Vzz_axis": "at 25° to its shortest bond (to O)", "contact_hyperfine_field_T": null}, "Sn2": {"isomer_shift_mm_per_s": 0.3, "quadrupole_splitting_mm_per_s": 0.49, "Vzz_1e21_V_per_m2": -5.71, "asymmetry": 0.45, "Vzz_axis": "at 37° to its shortest bond (to O)", "contact_hyperfine_field_T": null}, "Sn3": {"isomer_shift_mm_per_s": 0.29, "quadrupole_splitting_mm_per_s": 0.47, "Vzz_1e21_V_per_m2": -5.56, "asymmetry": 0.32, "Vzz_axis": "at 37° to its shortest bond (to O)", "contact_hyperfine_field_T": null}}, "mean_isomer_shift_mm_per_s": 0.31}, "structure": {"cell": {"a": 6.006, "b": 6.053, "c": 9.565, "alpha": 89.56, "beta": 89.8, "gamma": 60.39}, "sites": [["Li", "1a", 0, 0, 0], ["Li", "1a", 0.0214, 0.9793, 0.4906], ["Li", "1a", 0.3497, 0.3, 0.5925], ["Li", "1a", 0.6931, 0.6099, 0.099], ["Sn", "1a", 0.1866, 0.6196, 0.2766], ["Sn", "1a", 0.3525, 0.8027, 0.7771], ["Sn", "1a", 0.8457, 0.8031, 0.7775], ["V", "1a", 0.2143, 0.1135, 0.2729], ["V", "1a", 0.3513, 0.2952, 0.0025], ["V", "1a", 0.6873, 0.1371, 0.2832], ["V", "1a", 0.6895, 0.6302, 0.5006], ["V", "1a", 0.8445, 0.3111, 0.7754], ["O", "1a", 0.0143, 0.9739, 0.6733], ["O", "1a", 0.0303, 0.9639, 0.1814], ["O", "1a", 0.0645, 0.4262, 0.1477], ["O", "1a", 0.1711, 0.145, 0.8887], ["O", "1a", 0.1742, 0.6515, 0.8988], ["O", "1a", 0.3448, 0.2901, 0.3901], ["O", "1a", 0.3531, 0.7991, 0.3912], ["O", "1a", 0.4873, -0.0011, 0.1568], ["O", "1a", 0.5071, 0.4267, 0.149], ["O", "1a", 0.5332, 0.9367, 0.6456], ["O", "1a", 0.5394, 0.4878, 0.6474], ["O", "1a", 0.6802, 0.6387, 0.8938], ["O", "1a", 0.6851, 0.143, 0.8903], ["O", "1a", 0.8505, 0.8062, 0.3921], ["O", "1a", 0.8707, 0.2839, 0.3797], ["O", "1a", 0.9743, 0.4891, 0.6479]], "relaxed_in": "r²SCAN+U (U = 1 eV on V)", "starting_structure": "a calculated one from the Materials Project"}, "ground_state": {"method": "r²SCAN+U", "program": "dft", "energy_above_hull_meV_per_atom": 60, "magnetic_order": "ferromagnetic", "kind_of_order_is_decided_in_this_method": false}, "notes_on_the_results": {"notes": ["At Sn1 the calculation gives a contact hyperfine field of +80.9 T, counted as positive along the crystal's net spin moment.", "At Sn2 the calculation gives a contact hyperfine field of +50.1 T, counted as positive along the crystal's net spin moment.", "At Sn3 the calculation gives a contact hyperfine field of +49.9 T, counted as positive along the crystal's net spin moment.", "By Löwdin's projections, Sn1's valence shell holds 0.86 s and 1.51 p electrons, of which the p orbital along the axis of Vzz holds 0.52 electrons, and the two across it 0.49 each on average; Sn2's valence shell holds 0.84 s and 1.51 p electrons, of which the p orbital along the axis of Vzz holds 0.51 electrons, and the two across it 0.50 each on average; Sn3's valence shell holds 0.84 s and 1.51 p electrons, of which the p orbital along the axis of Vzz holds 0.51 electrons, and the two across it 0.50 each on average. These counts move charge from anions to cations, so they compare only between sites with like neighbours, and to about 0.03 electron. In our tests an imbalance of under 0.2 electron followed the gradient poorly. In a few test crystals an s electron was worth about +3.6 mm/s of shift, and a p electron −0.4.", "The remaining notes are on the crystal's structure and ground state.", "The magnetic order is undecided, since the lowest states are too close to rank with confidence.", "The gap depends on the order: in r²SCAN+U and on the same k-points, another state, with opposed spins and no net moment, has a gap that is 0.06 eV wider.", "The electrons with a U may settle in several states, and this is the lowest that a search found in this cell."]}, "run_times": {"this_property": ["r²SCAN single point, 3 runs (28 atoms, spin-polarised): from 49 s (32 k-points) to 4.2 min (144 k-points) on 16 vCPUs (Intel Xeon), summing to 8.2 min.", "r²SCAN single point with electric field gradients (28 atoms, 144 k-points, spin-polarised): 2.8 min on 16 vCPUs (Intel Xeon).", "Together these used 3.0 vCPU-hours."]}}